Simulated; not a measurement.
{"formula": "C15H6F4Hg2N2O", "space_group": "P2_1", "property": "electric field gradients and quadrupole couplings", "method": {"name": "r²SCAN+rVV10", "program": "dft", "known_error": "These runs use's own PAW data, which differ from the ground state's."}, "notes": ["The gradients are for atoms at rest. Vzz is the tensor's principal value of largest size. A coupling is the size of eQVzz/h, for the isotope's tabulated quadrupole moment Q (Stone, IAEA, INDC(NDS)-0833, 2021). A site's number counts its element's sites in the structure's order.", "Spin–orbit coupling is left out, which can move the gradients at and beside Hg. In our tests it moved some heavy elements' by next to nothing, and Bi's in Bi₂Se₃ by over half.", "Our tests had no ²H, and no ¹⁴N in a molecule. Where water or a CH₃, NH₃ or NH₄ group turns, a measured coupling is an average, and can be far smaller.", "The remaining notes are on the crystal's structure and ground state.", "In a crystal of molecules, the gap in r²SCAN+rVV10 was typically 35 to 45% narrower than by G₀W₀ in our tests."], "caution": "Some of these results are doubtful; see the notes after them.", "structure": {"cell": {"a": 7.407, "b": 7.473, "c": 13.559, "beta": 97.84}, "sites": [["Hg", "2a", 0.0523, 0, 0.3383], ["Hg", "2a", 0.2833, 0.4351, 0.3889], ["C", "2a", 0.0355, 0.2056, 0.237], ["C", "2a", 0.0492, 0.9922, 0.8934], ["C", "2a", 0.0619, 0.5157, 0.1966], ["C", "2a", 0.0617, 0.8056, 0.4463], ["C", "2a", 0.0673, 0.6816, 0.855], ["C", "2a", 0.1039, 0.3768, 0.2631], ["C", "2a", 0.1125, 0.8226, 0.9203], ["C", "2a", 0.2872, 0.1267, 0.6977], ["C", "2a", 0.3857, 0.814, 0.7251], ["C", "2a", 0.3912, 0.9909, 0.7594], ["C", "2a", 0.4241, 0.3991, 0.089], ["C", "2a", 0.4321, 0.2223, 0.1232], ["C", "2a", 0.4754, 0.5232, 0.5029], ["C", "2a", 0.4741, 0.6796, 0.7839], ["C", "2a", 0.4878, 0.0334, 0.8527], ["O", "2a", 0.2767, 0.2839, 0.7205], ["N", "2a", 0.0599, 0.7051, 0.5112], ["N", "2a", 0.4099, 0.086, 0.4412], ["H", "2a", 0.2134, 0.076, 0.6265], ["H", "2a", 0.3093, 0.7828, 0.653], ["H", "2a", 0.3497, 0.4305, 0.0167], ["H", "2a", 0.364, 0.1176, 0.077], ["H", "2a", 0.4674, 0.5424, 0.7579], ["H", "2a", 0.5093, 0.6712, 0.122], ["F", "2a", 0.0975, 0.1305, 0.9533], ["F", "2a", 0.1281, 0.6818, 0.2171], ["F", "2a", 0.1315, 0.519, 0.8838], ["F", "2a", 0.2175, 0.7976, 0.0072]], "relaxed_in": "r²SCAN+rVV10", "starting_structure": "a measured one from the Crystallography Open Database"}, "values": {"sites": {"Hg1": {"Vzz_1e21_V_per_m2": -102, "asymmetry": 0.01, "Vzz_axis": "towards a neighbouring C", "isotope": "201Hg", "quadrupole_coupling_size_MHz": 954, "highest_NQR_line_MHz": 477}, "Hg2": {"Vzz_1e21_V_per_m2": -104, "asymmetry": 0.11, "Vzz_axis": "towards a neighbouring C", "isotope": "201Hg", "quadrupole_coupling_size_MHz": 977, "highest_NQR_line_MHz": 489}, "C1": {"Vzz_1e21_V_per_m2": 2.11, "asymmetry": 0.14}, "C2": {"Vzz_1e21_V_per_m2": 4.05, "asymmetry": 0.67}, "C3": {"Vzz_1e21_V_per_m2": 4.08, "asymmetry": 0.79}, "C4": {"Vzz_1e21_V_per_m2": -5.64, "asymmetry": 0.04}, "C5": {"Vzz_1e21_V_per_m2": 3.84, "asymmetry": 0.9}, "C6": {"Vzz_1e21_V_per_m2": 1.93, "asymmetry": 0.35}, "C7": {"Vzz_1e21_V_per_m2": 4.03, "asymmetry": 0.68}, "C8": {"Vzz_1e21_V_per_m2": 5.47, "asymmetry": 0.13}, "C9": {"Vzz_1e21_V_per_m2": 3.79, "asymmetry": 0.11}, "C10": {"Vzz_1e21_V_per_m2": 2.72, "asymmetry": 0.29}, "C11": {"Vzz_1e21_V_per_m2": 3.43, "asymmetry": 0.03}, "C12": {"Vzz_1e21_V_per_m2": 3.86, "asymmetry": 0.07}, "C13": {"Vzz_1e21_V_per_m2": -5.33, "asymmetry": 0.02}, "C14": {"Vzz_1e21_V_per_m2": 3.49, "asymmetry": 0.06}, "C15": {"Vzz_1e21_V_per_m2": 3.6, "asymmetry": 0.1}, "O": {"Vzz_1e21_V_per_m2": -17.3, "asymmetry": 0.37, "isotope": "17O", "quadrupole_coupling_size_MHz": 10.7, "highest_NQR_line_MHz": 3.14}, "N1": {"Vzz_1e21_V_per_m2": -8.71, "asymmetry": 0.06, "isotope": "14N", "quadrupole_coupling_size_MHz": 4.3, "highest_NQR_line_MHz": 3.29}, "N2": {"Vzz_1e21_V_per_m2": -8.49, "asymmetry": 0.04, "isotope": "14N", "quadrupole_coupling_size_MHz": 4.19, "highest_NQR_line_MHz": 3.19}, "H1": {"Vzz_1e21_V_per_m2": 2.29, "asymmetry": 0.05, "isotope": "2H", "quadrupole_coupling_size_MHz": 0.159, "highest_NQR_line_MHz": 0.121}, "H2": {"Vzz_1e21_V_per_m2": 2.65, "asymmetry": 0.06, "isotope": "2H", "quadrupole_coupling_size_MHz": 0.183, "highest_NQR_line_MHz": 0.14}, "H3": {"Vzz_1e21_V_per_m2": 2.73, "asymmetry": 0.06, "isotope": "2H", "quadrupole_coupling_size_MHz": 0.188, "highest_NQR_line_MHz": 0.144}, "H4": {"Vzz_1e21_V_per_m2": 2.75, "asymmetry": 0.05, "isotope": "2H", "quadrupole_coupling_size_MHz": 0.19, "highest_NQR_line_MHz": 0.145}, "H5": {"Vzz_1e21_V_per_m2": 2.71, "asymmetry": 0.07, "isotope": "2H", "quadrupole_coupling_size_MHz": 0.187, "highest_NQR_line_MHz": 0.143}, "H6": {"Vzz_1e21_V_per_m2": 2.74, "asymmetry": 0.04, "isotope": "2H", "quadrupole_coupling_size_MHz": 0.189, "highest_NQR_line_MHz": 0.144}, "F1": {"Vzz_1e21_V_per_m2": 28.4, "asymmetry": 0.15}, "F2": {"Vzz_1e21_V_per_m2": 27.7, "asymmetry": 0.13}, "F3": {"Vzz_1e21_V_per_m2": 27.7, "asymmetry": 0.14}, "F4": {"Vzz_1e21_V_per_m2": 28.5, "asymmetry": 0.12}}}, "ground_state": {"method": "r²SCAN+rVV10", "program": "dft", "energy_above_hull_meV_per_atom": 440, "magnetic_order": "none"}, "notes_on_the_results": {"notes": ["We haven't compared a gradient at Hg1 and Hg2 with measurement, so the known error doesn't cover it.", "Where the asymmetry is near 1, Vzz's sign and axis say little."]}, "run_times": {"this_property": ["r²SCAN+rVV10 single point with electric field gradients (60 atoms, 60 k-points): 4.0 min on 4 vCPUs (Intel Xeon)."]}}